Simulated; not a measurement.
{"formula": "CoPSe", "space_group": "Pbca", "property": "Seebeck coefficient against doping and temperature", "of": {"carriers": "electrons"}, "method": {"name": "Boltzmann equation at a constant relaxation time, on r²SCAN's bands with spin–orbit coupling", "program": "The DFT code and BoltzTraP2 26.3.1", "known_error": "In our tests on 18 doped crystals with gaps under 1 eV in r²SCAN, it missed 76 measured coefficients by 24 μV/K in the median, and nine in ten by under 100. Our checks add no k-points between the lines that a note describes, so a value can occasionally be off by several times what they show, above all where many bands cross near an edge, as in a supercell."}, "notes": ["Each mass is that of one parabolic band with as many electrons and the same conductivity or Seebeck coefficient. Those are of the electrons alone, and count the undoped crystal's own among them.", "The values without an axis are for grains of all orientations side by side.", "While one sign of carrier conducts, the coefficient depends on how the relaxation time changes with energy, and not on its length. The second set of values has scattering in proportion to the density of states, which in doped crystals missed measurements by more, nearly always falling short, and sometimes had the wrong sign.", "Doping only moves the Fermi level in the static crystal's bands, which is crude at 10²¹ per cm³. Phonon drag and polarons are left out, and whether the crystal can be so doped or so heated isn't calculated."], "caution": "Some of these results are doubtful; see the notes after them.", "values": {"net_doping_per_cm3": [1e+18, 1e+19, 1e+20, 1e+21], "seebeck_coefficient_microvolt_per_K": {"300 K": [-560, -363, -180, -84], "600 K": [-682, -489, -299, -152], "900 K": [-169, -530, -373, -198]}, "seebeck_coefficient_with_scattering_by_density_of_states_microvolt_per_K": {"300 K": [-514, -317, -132, -2], "600 K": [-589, -396, -202, -44], "900 K": [-72, -417, -261, -90]}, "seebeck_coefficient_by_axis_microvolt_per_K": {"a": {"300 K": [-571, -375, -194, -94], "600 K": [-706, -512, -320, -160], "900 K": [-253, -553, -388, -206]}, "b": {"300 K": [-550, -352, -166, -54], "600 K": [-646, -454, -262, -119], "900 K": [-20, -479, -337, -171]}, "c": {"300 K": [null, null, -197, -108], "600 K": [-722, -528, -337, -177], "900 K": [-337, -572, -401, -214]}}, "conductivity_over_relaxation_time_1e18_per_ohm_m_s": {"300 K": [0.022, 0.22, 2.3, 25], "600 K": [0.023, 0.23, 2.3, 22], "900 K": [0.072, 0.22, 2.1, 19]}, "conductivity_over_relaxation_time_by_axis_1e18_per_ohm_m_s": {"a": {"300 K": [0.014, 0.14, 1.5, 22], "600 K": [0.018, 0.18, 1.8, 20], "900 K": [0.056, 0.18, 1.8, 18]}, "b": {"300 K": [0.036, 0.36, 3.6, 27], "600 K": [0.032, 0.32, 3.1, 23], "900 K": [0.099, 0.26, 2.4, 19]}, "c": {"300 K": [null, null, 1.6, 25], "600 K": [0.019, 0.19, 2.0, 24], "900 K": [0.06, 0.21, 2.1, 22]}}, "undoped_seebeck_coefficient_microvolt_per_K": {"600 K": 158, "900 K": 22}, "undoped_seebeck_coefficient_with_scattering_by_density_of_states_microvolt_per_K": {"600 K": 174, "900 K": 91}, "undoped_seebeck_coefficient_by_axis_microvolt_per_K": {"a": {"600 K": 62, "900 K": -65}, "b": {"600 K": 267, "900 K": 165}, "c": {"600 K": 7, "900 K": -161}}, "undoped_conductivity_over_relaxation_time_1e18_per_ohm_m_s": {"600 K": 0.0023, "900 K": 0.07}, "undoped_conductivity_over_relaxation_time_by_axis_1e18_per_ohm_m_s": {"a": {"600 K": 0.0016, "900 K": 0.052}, "b": {"600 K": 0.0037, "900 K": 0.1}, "c": {"600 K": 0.0016, "900 K": 0.055}}, "undoped_carriers_of_each_sign_per_cm3": {"600 K": 4.1e+16, "900 K": 1.6e+18}, "fermi_level_above_the_conduction_band_bottom_eV": {"300 K": [-0.1, -0.04, 0.04, 0.19], "600 K": [-0.26, -0.14, -0.01, 0.16], "900 K": [-0.4, -0.28, -0.1, 0.11]}, "conductivity_mass_in_electron_masses": {"300 K": [1.3, 1.3, 1.3, 1.1], "600 K": [1.2, 1.2, 1.2, 1.3], "900 K": [1.3, 1.4, 1.4, 1.4]}, "seebeck_mass_in_electron_masses": {"300 K": [1.7, 1.7, 1.7, 2.9], "600 K": [2.2, 2.2, 2.3, 3.1], "900 K": [2.8, 2.8, 2.8, 3.1]}, "highest_power_factor_over_relaxation_time_1e10_W_per_m_K2_s": {"300 K": 17, "600 K": 51, "900 K": 76}, "doping_at_that_power_factor_per_cm3": {"300 K": 1e+21, "600 K": 1e+21, "900 K": 1e+21}, "seebeck_coefficient_at_that_power_factor_microvolt_per_K": {"300 K": -84, "600 K": -152, "900 K": -198}, "with_a_coefficient_of_at_least_100_microvolt_per_K": {"highest_power_factor_over_relaxation_time_1e10_W_per_m_K2_s": {"300 K": 13}, "doping_at_that_power_factor_per_cm3": {"300 K": 5e+20}, "seebeck_coefficient_at_that_power_factor_microvolt_per_K": {"300 K": -101}}, "gap_of_these_bands_eV": 0.86}, "structure": {"cell": {"a": 5.577, "b": 5.659, "c": 11.191}, "sites": [["Co", "8c", 0.0135, 0.1787, 0.1198], ["P", "8c", 0.1264, 0.6807, 0.5648], ["Se", "8c", 0.1184, 0.0703, 0.3237]], "relaxed_in": "r²SCAN", "starting_structure": "a calculated one from the Materials Project"}, "ground_state": {"method": "r²SCAN", "program": "dft", "energy_above_hull_meV_per_atom": 0, "magnetic_order": "none"}, "notes_on_the_results": {"notes": ["The undoped crystal's own electrons and holes change the coefficient by 10 μV/K or more up to 10¹⁹ per cm³ at 900 K, and the second set's often at heavier doping and lower temperature too. Those values hang on the gap, and on giving electrons and holes the same relaxation time. r²SCAN usually makes a gap too narrow.", "The bands have a gap of 0.86 eV, against a gap of 0.86 eV without spin–orbit coupling.", "Within 0.3 eV of their bottom, the conduction bands have minima at Γ (one valley), at a point near k = (0.43, 0.39, 0) (4 valleys, 0.11 eV higher), at a point near k = (0.4, 0.5, 0) (2 valleys, 0.17 eV higher), at a point near k = (0.5, 0.39, 0) (2 valleys, 0.17 eV higher) and further off at other points. Here k is in the reciprocal axes of the conventional cell. Valleys with a barrier of under 15 meV between them count as one. Where two bands cross, the interpolation can make the crossing look like a valley.", "The sums count the calculated bands' states within 1.2 eV of the band edges, with BoltzTraP2's limit on the Fermi function's argument (fd._FD_XMAX) set to 60. For the second set, our script finds the mean squared velocity at each energy in bins of 0.005 meV, on up to eight randomly shifted k-meshes.", "BoltzTraP2 interpolated the bands from 597 k-points that symmetry leaves distinct, and misses further points near the edges by about 2 meV. The crystal's lattice planes lie up to 11.2 Å apart, so each k-point near a band edge was put on a line of 12 across the zone, at right angles to those planes. As a check, the sums were repeated with lines of half as many, and with a Fourier series that is smoother from one line to the next, each time with other random shifts. That changes the given tables of Seebeck coefficients and conductivities by 5% or less, with a coefficient's size taken as at least 86 μV/K and at most 500. Any that it changes by over 5%, or doesn't give, is null, as is an axis's coefficient wherever its conductivity is. So is any mass or power factor that rests on one, or itself changes by over 10%, or whose best doping isn't settled.", "The undoped values hang on the gap, and the coefficient above all on the assumption that electrons and holes have the same relaxation time. At 600 K they hold only for a perfect crystal, since a real one's defects can outnumber so few carriers. At 300 K so few carriers cross the gap that they aren't given.", "The highest power factor is sought among the dopings of 10¹⁷ to 10²¹ per cm³ that give the coefficient the carriers' own sign, and leave the Fermi level within 0.5 eV of the gap. At 300, 600 and 900 K it is still rising at one of those limits. At 300 K its coefficient is under 100 μV/K in size, so the carriers' own conduction of heat would leave a poor thermoelectric.", "The remaining notes are on the crystal's structure and ground state.", "At its size, the gap in r²SCAN is typically 20 to 40% too narrow, by our tests, and can be under half the real one."]}, "run_times": {"this_property": ["r²SCAN+SOC single point with band energies, 4 runs (24 atoms, 48 k-points): from 48 s (bands at 30 k-points) to 2.1 min (bands at 121 k-points) on 16 vCPUs (AMD EPYC), summing to 6.0 min.", "r²SCAN+SOC single point with band energies, 3 runs (24 atoms, 48 k-points, bands at 112 k-points): 3.9 to 6.0 min each on 16 vCPUs (Intel Xeon), summing to 15 min.", "BoltzTraP2, band interpolation and Boltzmann transport, 3 runs (24 atoms, 24 bands): from 16 s (597 irreducible k-points) to 22 s (410 irreducible k-points) on 4 vCPUs (AMD EPYC), summing to 55 s.", "BoltzTraP2, band interpolation and search for valleys (24 atoms, 24 bands, 267 irreducible k-points): 3 s on 4 vCPUs (Intel Xeon).", "Together these used 5.6 vCPU-hours."]}}